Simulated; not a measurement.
{"formula": "ScSbSe3", "space_group": "R3m", "property": "second-order optical susceptibility", "method": {"name": "r²SCAN perturbation theory to third order, for the electrons at low frequency with the ions held, on the structure from r²SCAN+rVV10", "program": "The DFT code, with our own scripts for the figures over directions", "known_error": "In our tests on CdTe, ZnGeP₂, GaAs and ZnO, whose gaps in r²SCAN are under 1.5 eV, the largest entries were 1.2, 1.2, 1.35 and 3.2 times those measured with infrared light (ZnO's by Zu et al., arXiv:2304.14532), and a smaller entry was far rougher."}, "notes": ["The response has local fields but no excitons, and keeps r²SCAN's own gap, which is about 1.1 eV on its k-mesh, though a mesh can miss the band edges.", "d is half of χ⁽²⁾, in Voigt's notation with x along a and z along c. Symmetry, and Kleinman's at low frequency, gives the entries that aren't listed, and all change sign in the inverted crystal.", "A powder's d is Kurtz and Perry's root mean square over orientations, which ignores phase matching. The largest d is a size, without its sign.", "The values leave out spin–orbit coupling.", "The remaining notes are on the crystal's structure and ground state.", "Without spin–orbit coupling, a narrow gap in r²SCAN+rVV10 of a compound of Sb, Te, Hg or Tl can be too wide as well as too narrow.", "With spin–orbit coupling a gap in r²SCAN+rVV10 is usually too narrow, so it needn't be nearer the real one than the gap without."], "values": {"powder_d_pm_per_V": 156, "largest_d_with_pump_and_harmonic_polarised_alike_pm_per_V": 220, "light_polarised_for_that_d": "at θ = 75° from z and φ = −30° from x", "d_pm_per_V": {"d22": 189, "d33": -172, "d31": 72.1}, "refractive_indices_for_light_polarised": {"across c": 3.715, "along c": 2.985}, "miller_ratio_pm_per_V": 0.112}, "structure": {"cell": {"a": 3.935, "c": 28.501}, "sites": [["Sc", "3a", 0, 0, 0], ["Sb", "3a", 0, 0, 0.2031], ["Se", "3a", 0, 0, 0.38], ["Se", "3a", 0, 0, 0.6077], ["Se", "3a", 0, 0, 0.8157]], "relaxed_in": "r²SCAN+rVV10", "starting_structure": "a calculated one, made by putting other elements into a structure from the Materials Project or the Crystallography Open Database and relaxing it with the learned potential PET-OMat"}, "ground_state": {"method": "r²SCAN+rVV10", "program": "dft", "energy_above_hull_meV_per_atom": 41, "magnetic_order": "none"}, "notes_on_the_results": {"notes": ["Miller's ratio is the powder's d over the cube of the mean linear susceptibility. The run bounds its own numerical error at 0.09 pm/V in an entry of d.", "The remaining notes are on the crystal's structure and ground state.", "Another structure of this formula, one from Alexandria in space group P2_1/m, lies 14 meV per atom below the crystal."]}, "run_times": {"this_property": ["r²SCAN DFPT Raman tensors and χ⁽²⁾ with their ground state (5 atoms, 6×6×6 k-mesh, 11×11×11 k-mesh for the density and further k-points of its own for the field's response): 3.1 min on 16 vCPUs (AMD EPYC)."]}}